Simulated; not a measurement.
{"material": "monolayer GaSe on Ti(10-10)", "family": "contacts to monolayer semiconductors", "design": {"channel": "GaSe", "contact": "Ti", "face": "(10-10)"}, "system": "monolayer GaSe on Ti(10-10)", "channel": "GaSe", "contact": "Ti", "contact_structure": "hcp", "contact_face": "(10-10)", "method": "One unstrained sheet on a slab of the contact, relaxed in r²SCAN+rVV10 by our DFT code, with 0.1 eV of Gaussian smearing, from a structure that the learned potential PET-MAD had chosen and relaxed. The free sheet's HSE06 band edges, with spin–orbit shifts from r²SCAN in VASP, are placed by the electrostatic potential at the sheet's innermost atoms. The values are the cells' weighted mean.", "check_against_measurements": {"summary": "Against published spectra of 18 monolayers on clean conductors (such as those of Bruix et al.), hole barriers were 0.20 eV off (root mean square, and 0.64 at worst), and the change from one channel to another 0.13 eV off, while three monolayer transistors' electron barriers (Xing et al. and Liu et al.) were 0.16 to 0.63 eV under the calculated ones. The change from one contact to another is much less sure: in those spectra it was 0.23 eV off, no better than predicting no change (0.20), and in devices, mostly of thicker flakes that were calculated as one sheet, it was 0.34 eV off against 0.42, a gain that rests on one laboratory's series, with only 5 of 14 large calculated changes measured at half their size or more. One more measured contact gave no result, as its relaxation didn't settle. A later comparison, with one spectrum each of MoSSe, WSSe, PtTe₂, phosphorene, arsenene and PbI₂ (such as that of Sakano et al.), was worse: their hole barriers were 0.38 eV off (0.73 for phosphorene), and a change of channel 0.41 eV, against 0.73 for predicting none. Beyond those, only the dichalcogenides of Mo and W, PtSe₂, InSe and GaSe were compared. The other properties, the metallic compounds and most of the other contacts weren't.", "properties": {"electron barrier": {"bar": "missed, with an error of 0.23 eV in a change of contact in spectra, against 0.20 for predicting no change, though it met the bar in devices and, over all the spectra, for a change of channel", "least_change_taken_as_resolved": "0.45 eV"}, "hole barrier": {"bar": "missed, with an error of 0.23 eV in a change of contact in spectra, against 0.20 for predicting no change, though it met the bar in devices and, over all the spectra, for a change of channel", "least_change_taken_as_resolved": "0.45 eV"}}, "failed": {"a barrier's change between two contacts, against spectra": "an error in a change of 0.23 eV, against a bar of 0.40 and 0.20 for predicting no change, though it beat that against devices"}}, "limits": "This is an ideal, clean and static contact to an undoped sheet, unlike a metal that is evaporated straight onto one. The free sheet's edges are moved rigidly, which leaves out the contact's screening of the gap and the mixing of their states. Barriers read from transistors can be far lower. Only pure Fe, Co and Ni have spin, and no charge density wave is looked for. The sheet can shift one thin slab's work function by up to about 0.3 eV.", "notes": ["a spacing that is marked as unreliable counted the atoms within 0.9 Å of the sheet's lowest, and the one beside it is of its whole lowest plane"], "caution": "Some of these results are doubtful; see the notes after them.", "definitions": "The electron barrier is the sheet's conduction edge less the Fermi level, and the hole barrier the Fermi level less its valence edge. The spacing is between the two facing planes of atoms. The work of separation parts the two without letting either relax.", "free_sheet": {"structure": "GaSe type", "lattice_A": [3.75, 3.75], "ionisation_energy_eV": 6.312, "electron_affinity_eV": 3.324}, "values": {"electron_barrier_eV": 1.932, "hole_barrier_eV": 1.056, "work_function_of_slab_underside_eV": 3.897, "vacuum_level_change_on_adding_sheet_eV": 1.354, "rigid_work_of_separation_J_per_m2": 5.758, "spacing_between_outer_planes_A": 1.231}, "cells": [{"contact_thickness": "8 planes", "contact_strains": [0.007, -0.0076], "area_A2": 121.8, "weight": 0.5, "values": {"electron_barrier_eV": 1.933, "hole_barrier_eV": 1.055, "work_function_of_slab_underside_eV": 3.858, "vacuum_level_change_on_adding_sheet_eV": 1.394, "rigid_work_of_separation_J_per_m2": 5.755, "spacing_between_outer_planes_A": 1.233}, "largest_force_eV_per_A": 0.039, "structure_from_learned_potential": {"cell_A": [[-7.5, 0.0, 0.0], [-1.875, -16.239, 0.0], [0.0, 0.0, 30.168]], "symbols": ["Ga", "Ga", "Se", "Se", "Ga", "Ga", "Se", "Se", "Ga", "Ga", "Se", "Se", "Ga", "Ga", "Se", "Se", "Ga", "Ga", "Se", "Se", "Ga", "Ga", "Se", "Se", "Ga", "Ga", "Se", "Se", "Ga", "Ga", "Se", "Se", "Ga", "Ga", "Se", "Se", "Ga", "Ga", "Se", "Se", "Ti", "Ti", "Ti", "Ti", "Ti", "Ti", "Ti", "Ti", "Ti", "Ti", "Ti", "Ti", "Ti", "Ti", "Ti", "Ti", "Ti", "Ti", "Ti", "Ti", "Ti", "Ti", "Ti", "Ti", "Ti", "Ti", "Ti", "Ti", "Ti", "Ti", "Ti", "Ti", "Ti", "Ti", "Ti", "Ti", "Ti", "Ti", "Ti", "Ti", "Ti", "Ti", "Ti", "Ti", "Ti", "Ti", "Ti", "Ti", "Ti", "Ti", "Ti", "Ti", "Ti", "Ti", "Ti", "Ti", "Ti", "Ti", "Ti", "Ti", "Ti", "Ti", "Ti", "Ti", "Ti", "Ti", "Ti", "Ti", "Ti", "Ti", "Ti", "Ti"], "positions_A": [[-6.959, -14.308, 20.603], [-5.963, -13.871, 18.287], [-7.325, -12.113, 21.746], [-7.067, -9.672, 16.59], [-3.369, -14.376, 20.658], [-3.238, -14.968, 18.232], [-3.446, -12.143, 21.77], [-3.634, -11.963, 16.907], [-5.386, -10.886, 20.977], [-5.577, -10.981, 18.536], [-5.452, -8.994, 22.535], [-4.567, -8.48, 18.061], [-7.36, -7.651, 21.724], [-8.385, -7.406, 19.503], [-7.171, -5.656, 23.161], [-7.338, -5.377, 18.34], [-1.688, -10.704, 20.784], [-1.848, -9.552, 18.397], [-1.692, -9.031, 22.678], [-1.873, -7.189, 16.448], [-3.525, -7.647, 21.786], [-3.476, -6.755, 19.524], [-3.509, -5.57, 23.168], [-4.618, -5.448, 16.446], [-5.363, -4.504, 21.916], [-5.114, -4.783, 19.448], [-5.407, -2.196, 22.782], [-4.754, -2.714, 18.073], [-1.555, -4.563, 22.001], [-1.922, -4.653, 19.542], [-1.48, -2.227, 22.897], [-1.08, -2.108, 16.555], [-3.405, -1.427, 21.575], [-2.717, -2.259, 19.396], [-3.328, 1.003, 22.073], [-3.939, 0.021, 16.659], [0.278, -1.417, 21.309], [-0.522, -1.006, 18.931], [0.477, 1.003, 21.86], [1.166, 2.496, 16.654], [-1.478, -11.038, 15.817], [-4.289, -14.348, 15.851], [-0.428, -5.267, 15.779], [-3.416, -9.169, 15.86], [-6.189, -12.204, 16.106], [-0.114, 0.259, 15.939], [-3.098, -3.569, 15.836], [-5.763, -7.518, 15.818], [-5.367, -1.862, 15.726], [-9.194, -13.444, 14.37], [-2.614, -0.906, 14.654], [-8.3, -8.266, 14.506], [-3.907, -11.687, 14.401], [-6.923, -15.174, 14.629], [-7.749, -2.75, 14.339], [-3.207, -6.361, 14.504], [-6.038, -9.999, 14.333], [-5.56, -4.486, 14.379], [-7.605, -11.728, 13.143], [-3.021, -15.337, 13.143], [-6.98, -6.315, 13.143], [-2.396, -9.924, 13.143], [-5.313, -13.532, 13.143], [-6.355, -0.902, 13.143], [-1.771, -4.511, 13.143], [-4.688, -8.12, 13.143], [-4.063, -2.706, 13.143], [-7.917, -14.435, 11.994], [-1.458, -1.804, 11.994], [-7.292, -9.022, 11.994], [-2.708, -12.63, 11.994], [-3.75, 0.0, 11.994], [-6.667, -3.609, 11.994], [-2.084, -7.217, 11.994], [-5.0, -10.826, 11.994], [-4.375, -5.413, 11.994], [-6.459, -12.63, 10.424], [-1.875, -16.239, 10.424], [-5.834, -7.217, 10.424], [-1.25, -10.826, 10.424], [-4.167, -14.435, 10.424], [-5.209, -1.804, 10.424], [-0.625, -5.413, 10.424], [-3.542, -9.022, 10.424], [-2.917, -3.609, 10.424], [-6.771, -15.337, 9.422], [-7.813, -2.706, 9.422], [-6.146, -9.924, 9.422], [-9.063, -13.532, 9.422], [-2.604, -0.902, 9.422], [-5.521, -4.511, 9.422], [-8.438, -8.12, 9.422], [-3.854, -11.728, 9.422], [-3.229, -6.315, 9.422], [-5.313, -13.532, 7.922], [-6.355, -0.902, 7.922], [-4.688, -8.12, 7.922], [-7.605, -11.728, 7.922], [-3.021, -15.337, 7.922], [-4.063, -2.706, 7.922], [-6.98, -6.315, 7.922], [-2.396, -9.924, 7.922], [-1.771, -4.511, 7.922], [-3.75, 0.0, 7.0], [-6.667, -3.609, 7.0], [-5.0, -10.826, 7.0], [-7.917, -14.435, 7.0], [-1.458, -1.804, 7.0], [-4.375, -5.413, 7.0], [-7.292, -9.022, 7.0], [-2.708, -12.63, 7.0], [-2.084, -7.217, 7.0]]}, "structure_after_dft": {"cell_A": [[-7.5, 0.0, 0.0], [-1.875, -16.239, 0.0], [0.0, 0.0, 30.168]], "symbols": ["Ga", "Ga", "Se", "Se", "Ga", "Ga", "Se", "Se", "Ga", "Ga", "Se", "Se", "Ga", "Ga", "Se", "Se", "Ga", "Ga", "Se", "Se", "Ga", "Ga", "Se", "Se", "Ga", "Ga", "Se", "Se", "Ga", "Ga", "Se", "Se", "Ga", "Ga", "Se", "Se", "Ga", "Ga", "Se", "Se", "Ti", "Ti", "Ti", "Ti", "Ti", "Ti", "Ti", "Ti", "Ti", "Ti", "Ti", "Ti", "Ti", "Ti", "Ti", "Ti", "Ti", "Ti", "Ti", "Ti", "Ti", "Ti", "Ti", "Ti", "Ti", "Ti", "Ti", "Ti", "Ti", "Ti", "Ti", "Ti", "Ti", "Ti", "Ti", "Ti", "Ti", "Ti", "Ti", "Ti", "Ti", "Ti", "Ti", "Ti", "Ti", "Ti", "Ti", "Ti", "Ti", "Ti", "Ti", "Ti", "Ti", "Ti", "Ti", "Ti", "Ti", "Ti", "Ti", "Ti", "Ti", "Ti", "Ti", "Ti", "Ti", "Ti", "Ti", "Ti", "Ti", "Ti", "Ti", "Ti"], "positions_A": [[-6.961, -14.379, 20.513], [-6.017, -13.921, 18.2], [-7.334, -12.178, 21.684], [-7.034, -9.742, 16.66], [-3.37, -14.454, 20.601], [-3.301, -15.048, 18.195], [-3.435, -12.193, 21.645], [-3.679, -11.938, 16.902], [-5.398, -10.952, 20.915], [-5.607, -11.113, 18.491], [-5.428, -9.054, 22.46], [-4.537, -8.478, 18.082], [-7.321, -7.722, 21.666], [-8.348, -7.356, 19.482], [-7.115, -5.725, 23.118], [-7.239, -5.41, 18.291], [-1.652, -10.766, 20.672], [-1.888, -9.538, 18.348], [-1.683, -9.089, 22.577], [-1.801, -7.259, 16.458], [-3.517, -7.67, 21.75], [-3.385, -6.768, 19.506], [-3.445, -5.611, 23.168], [-4.518, -5.468, 16.434], [-5.298, -4.547, 21.931], [-5.069, -4.793, 19.473], [-5.318, -2.238, 22.758], [-4.66, -2.729, 18.081], [-1.496, -4.63, 21.973], [-1.86, -4.673, 19.504], [-1.359, -2.295, 22.827], [-1.063, -2.141, 16.543], [-3.323, -1.499, 21.543], [-2.608, -2.247, 19.364], [-3.324, 0.932, 22.006], [-3.95, 0.008, 16.624], [0.399, -1.479, 21.224], [-0.434, -1.002, 18.9], [0.496, 0.944, 21.79], [1.098, 2.456, 16.682], [-1.48, -11.057, 15.823], [-4.284, -14.344, 15.842], [-0.49, -5.238, 15.758], [-3.421, -9.133, 15.834], [-6.21, -12.3, 16.01], [-0.112, 0.179, 15.894], [-3.065, -3.577, 15.83], [-5.802, -7.456, 15.844], [-5.38, -1.899, 15.754], [-9.152, -13.442, 14.351], [-2.608, -0.914, 14.62], [-8.292, -8.256, 14.456], [-3.89, -11.702, 14.374], [-6.902, -15.21, 14.566], [-7.719, -2.77, 14.319], [-3.158, -6.373, 14.502], [-6.071, -10.019, 14.344], [-5.558, -4.516, 14.39], [-7.605, -11.728, 13.245], [-3.021, -15.337, 13.245], [-6.98, -6.315, 13.245], [-2.396, -9.924, 13.245], [-5.313, -13.532, 13.245], [-6.355, -0.902, 13.245], [-1.771, -4.511, 13.245], [-4.688, -8.12, 13.245], [-4.063, -2.706, 13.245], [-7.917, -14.435, 11.983], [-1.458, -1.804, 11.983], [-7.292, -9.022, 11.983], [-2.708, -12.63, 11.983], [-3.75, 0.0, 11.983], [-6.667, -3.609, 11.983], [-2.084, -7.217, 11.983], [-5.0, -10.826, 11.983], [-4.375, -5.413, 11.983], [-6.459, -12.63, 10.467], [-1.875, -16.239, 10.467], [-5.834, -7.217, 10.467], [-1.25, -10.826, 10.467], [-4.167, -14.435, 10.467], [-5.209, -1.804, 10.467], [-0.625, -5.413, 10.467], [-3.542, -9.022, 10.467], [-2.917, -3.609, 10.467], [-6.771, -15.337, 9.473], [-7.813, -2.706, 9.473], [-6.146, -9.924, 9.473], [-9.063, -13.532, 9.473], [-2.604, -0.902, 9.473], [-5.521, -4.511, 9.473], [-8.438, -8.12, 9.473], [-3.854, -11.728, 9.473], [-3.229, -6.315, 9.473], [-5.313, -13.532, 7.934], [-6.355, -0.902, 7.934], [-4.688, -8.12, 7.934], [-7.605, -11.728, 7.934], [-3.021, -15.337, 7.934], [-4.063, -2.706, 7.934], [-6.98, -6.315, 7.934], [-2.396, -9.924, 7.934], [-1.771, -4.511, 7.934], [-3.75, 0.0, 7.029], [-6.667, -3.609, 7.029], [-5.0, -10.826, 7.029], [-7.917, -14.435, 7.029], [-1.458, -1.804, 7.029], [-4.375, -5.413, 7.029], [-7.292, -9.022, 7.029], [-2.708, -12.63, 7.029], [-2.084, -7.217, 7.029]]}}, {"contact_thickness": "10 planes", "contact_strains": [0.007, -0.0076], "area_A2": 121.8, "weight": 0.5, "values": {"electron_barrier_eV": 1.932, "hole_barrier_eV": 1.056, "work_function_of_slab_underside_eV": 3.937, "vacuum_level_change_on_adding_sheet_eV": 1.313, "rigid_work_of_separation_J_per_m2": 5.76, "spacing_between_outer_planes_A": 1.23}, "largest_force_eV_per_A": 0.019, "structure_from_learned_potential": {"cell_A": [[-7.5, 0.0, 0.0], [-1.875, -16.239, 0.0], [0.0, 0.0, 32.679]], "symbols": ["Ga", "Ga", "Se", "Se", "Ga", "Ga", "Se", "Se", "Ga", "Ga", "Se", "Se", "Ga", "Ga", "Se", "Se", "Ga", "Ga", "Se", "Se", "Ga", "Ga", "Se", "Se", "Ga", "Ga", "Se", "Se", "Ga", "Ga", "Se", "Se", "Ga", "Ga", "Se", "Se", "Ga", "Ga", "Se", "Se", "Ti", "Ti", "Ti", "Ti", "Ti", "Ti", "Ti", "Ti", "Ti", "Ti", "Ti", "Ti", "Ti", "Ti", "Ti", "Ti", "Ti", "Ti", "Ti", "Ti", "Ti", "Ti", "Ti", "Ti", "Ti", "Ti", "Ti", "Ti", "Ti", "Ti", "Ti", "Ti", "Ti", "Ti", "Ti", "Ti", "Ti", "Ti", "Ti", "Ti", "Ti", "Ti", "Ti", "Ti", "Ti", "Ti", "Ti", "Ti", "Ti", "Ti", "Ti", "Ti", "Ti", "Ti", "Ti", "Ti", "Ti", "Ti", "Ti", "Ti", "Ti", "Ti", "Ti", "Ti", "Ti", "Ti", "Ti", "Ti", "Ti", "Ti", "Ti", "Ti", "Ti", "Ti", "Ti", "Ti", "Ti", "Ti", "Ti", "Ti", "Ti", "Ti", "Ti", "Ti", "Ti", "Ti", "Ti", "Ti", "Ti", "Ti"], "positions_A": [[-6.956, -14.308, 23.112], [-5.954, -13.875, 20.796], [-7.324, -12.114, 24.262], [-7.049, -9.693, 19.124], [-3.372, -14.364, 23.17], [-3.247, -14.965, 20.749], [-3.446, -12.136, 24.289], [-3.631, -11.977, 19.427], [-5.386, -10.886, 23.494], [-5.565, -10.986, 21.054], [-5.44, -8.994, 25.048], [-4.554, -8.486, 20.584], [-7.348, -7.649, 24.24], [-8.369, -7.418, 22.019], [-7.156, -5.649, 25.673], [-7.306, -5.396, 20.856], [-1.686, -10.698, 23.308], [-1.859, -9.56, 20.917], [-1.679, -9.029, 25.202], [-1.848, -7.206, 18.967], [-3.51, -7.648, 24.301], [-3.455, -6.765, 22.041], [-3.494, -5.569, 25.679], [-4.587, -5.47, 18.966], [-5.346, -4.497, 24.43], [-5.08, -4.791, 21.967], [-5.392, -2.187, 25.295], [-4.685, -2.75, 20.57], [-1.54, -4.558, 24.517], [-1.888, -4.672, 22.057], [-1.464, -2.222, 25.405], [-1.067, -2.128, 19.076], [-3.392, -1.415, 24.084], [-2.67, -2.262, 21.921], [-3.327, 1.014, 24.592], [-3.928, 0.011, 19.173], [0.293, -1.414, 23.815], [-0.48, -0.994, 21.427], [0.476, 1.006, 24.366], [1.172, 2.495, 19.18], [-1.469, -11.046, 18.34], [-4.288, -14.349, 18.367], [-0.441, -5.252, 18.301], [-3.406, -9.176, 18.378], [-6.184, -12.216, 18.624], [-0.107, 0.25, 18.468], [-3.091, -3.578, 18.355], [-5.766, -7.518, 18.346], [-5.374, -1.856, 18.26], [-9.188, -13.446, 16.892], [-2.603, -0.917, 17.174], [-8.285, -8.274, 17.019], [-3.899, -11.692, 16.921], [-6.919, -15.178, 17.151], [-7.736, -2.754, 16.857], [-3.188, -6.377, 17.024], [-6.033, -10.005, 16.861], [-5.549, -4.495, 16.909], [-7.605, -11.728, 15.668], [-3.021, -15.337, 15.668], [-6.98, -6.315, 15.668], [-2.396, -9.924, 15.668], [-5.313, -13.532, 15.668], [-6.355, -0.902, 15.668], [-1.771, -4.511, 15.668], [-4.688, -8.12, 15.668], [-4.063, -2.706, 15.668], [-7.917, -14.435, 14.511], [-1.458, -1.804, 14.511], [-7.292, -9.022, 14.511], [-2.708, -12.63, 14.511], [-3.75, 0.0, 14.511], [-6.667, -3.609, 14.511], [-2.084, -7.217, 14.511], [-5.0, -10.826, 14.511], [-4.375, -5.413, 14.511], [-6.459, -12.63, 12.941], [-1.875, -16.239, 12.941], [-5.834, -7.217, 12.941], [-1.25, -10.826, 12.941], [-4.167, -14.435, 12.941], [-5.209, -1.804, 12.941], [-0.625, -5.413, 12.941], [-3.542, -9.022, 12.941], [-2.917, -3.609, 12.941], [-6.771, -15.337, 11.968], [-7.813, -2.706, 11.968], [-6.146, -9.924, 11.968], [-9.063, -13.532, 11.968], [-2.604, -0.902, 11.968], [-5.521, -4.511, 11.968], [-8.438, -8.12, 11.968], [-3.854, -11.728, 11.968], [-3.229, -6.315, 11.968], [-5.313, -13.532, 10.335], [-6.355, -0.902, 10.335], [-4.688, -8.12, 10.335], [-7.605, -11.728, 10.335], [-3.021, -15.337, 10.335], [-4.063, -2.706, 10.335], [-6.98, -6.315, 10.335], [-2.396, -9.924, 10.335], [-1.771, -4.511, 10.335], [-3.75, 0.0, 9.415], [-6.667, -3.609, 9.415], [-5.0, -10.826, 9.415], [-7.917, -14.435, 9.415], [-1.458, -1.804, 9.415], [-4.375, -5.413, 9.415], [-7.292, -9.022, 9.415], [-2.708, -12.63, 9.415], [-2.084, -7.217, 9.415], [-4.167, -14.435, 7.868], [-5.209, -1.804, 7.868], [-3.542, -9.022, 7.868], [-6.459, -12.63, 7.868], [-1.875, -16.239, 7.868], [-2.917, -3.609, 7.868], [-5.834, -7.217, 7.868], [-1.25, -10.826, 7.868], [-0.625, -5.413, 7.868], [-2.604, -0.902, 7.0], [-5.521, -4.511, 7.0], [-3.854, -11.728, 7.0], [-6.771, -15.337, 7.0], [-7.813, -2.706, 7.0], [-3.229, -6.315, 7.0], [-6.146, -9.924, 7.0], [-9.063, -13.532, 7.0], [-8.438, -8.12, 7.0]]}, "structure_after_dft": {"cell_A": [[-7.5, 0.0, 0.0], [-1.875, -16.239, 0.0], [0.0, 0.0, 32.679]], "symbols": ["Ga", "Ga", "Se", "Se", "Ga", "Ga", "Se", "Se", "Ga", "Ga", "Se", "Se", "Ga", "Ga", "Se", "Se", "Ga", "Ga", "Se", "Se", "Ga", "Ga", "Se", "Se", "Ga", "Ga", "Se", "Se", "Ga", "Ga", "Se", "Se", "Ga", "Ga", "Se", "Se", "Ga", "Ga", "Se", "Se", "Ti", "Ti", "Ti", "Ti", "Ti", "Ti", "Ti", "Ti", "Ti", "Ti", "Ti", "Ti", "Ti", "Ti", "Ti", "Ti", "Ti", "Ti", "Ti", "Ti", "Ti", "Ti", "Ti", "Ti", "Ti", "Ti", "Ti", "Ti", "Ti", "Ti", "Ti", "Ti", "Ti", "Ti", "Ti", "Ti", "Ti", "Ti", "Ti", "Ti", "Ti", "Ti", "Ti", "Ti", "Ti", "Ti", "Ti", "Ti", "Ti", "Ti", "Ti", "Ti", "Ti", "Ti", "Ti", "Ti", "Ti", "Ti", "Ti", "Ti", "Ti", "Ti", "Ti", "Ti", "Ti", "Ti", "Ti", "Ti", "Ti", "Ti", "Ti", "Ti", "Ti", "Ti", "Ti", "Ti", "Ti", "Ti", "Ti", "Ti", "Ti", "Ti", "Ti", "Ti", "Ti", "Ti", "Ti", "Ti", "Ti", "Ti"], "positions_A": [[-6.956, -14.38, 23.027], [-6.014, -13.924, 20.713], [-7.329, -12.178, 24.197], [-7.031, -9.742, 19.179], [-3.367, -14.455, 23.115], [-3.3, -15.052, 20.709], [-3.429, -12.193, 24.158], [-3.673, -11.942, 19.415], [-5.392, -10.952, 23.428], [-5.606, -11.12, 21.007], [-5.423, -9.054, 24.973], [-4.536, -8.476, 20.599], [-7.316, -7.723, 24.179], [-8.343, -7.356, 21.996], [-7.112, -5.724, 25.629], [-7.235, -5.409, 20.807], [-1.646, -10.766, 23.186], [-1.886, -9.538, 20.862], [-1.679, -9.089, 25.09], [-1.796, -7.26, 18.97], [-3.513, -7.67, 24.264], [-3.378, -6.768, 22.019], [-3.441, -5.611, 25.683], [-4.514, -5.469, 18.95], [-5.294, -4.547, 24.445], [-5.064, -4.792, 21.988], [-5.315, -2.238, 25.268], [-4.654, -2.729, 20.597], [-1.494, -4.63, 24.485], [-1.857, -4.667, 22.015], [-1.355, -2.295, 25.338], [-1.049, -2.161, 19.061], [-3.32, -1.496, 24.056], [-2.6, -2.235, 21.876], [-3.32, 0.935, 24.523], [-3.937, -0.001, 19.132], [0.401, -1.479, 23.734], [-0.418, -1.002, 21.404], [0.5, 0.943, 24.302], [1.104, 2.447, 19.199], [-1.477, -11.054, 18.338], [-4.282, -14.345, 18.356], [-0.507, -5.219, 18.277], [-3.423, -9.134, 18.352], [-6.208, -12.3, 18.53], [-0.109, 0.173, 18.41], [-3.067, -3.578, 18.346], [-5.81, -7.454, 18.363], [-5.386, -1.896, 18.274], [-9.149, -13.443, 16.868], [-2.598, -0.921, 17.124], [-8.291, -8.257, 16.966], [-3.893, -11.7, 16.887], [-6.899, -15.216, 17.076], [-7.715, -2.771, 16.829], [-3.158, -6.372, 17.014], [-6.07, -10.019, 16.859], [-5.561, -4.516, 16.907], [-7.605, -11.728, 15.766], [-3.021, -15.337, 15.766], [-6.98, -6.315, 15.766], [-2.396, -9.924, 15.766], [-5.313, -13.532, 15.766], [-6.355, -0.902, 15.766], [-1.771, -4.511, 15.766], [-4.688, -8.12, 15.766], [-4.063, -2.706, 15.766], [-7.917, -14.435, 14.509], [-1.458, -1.804, 14.509], [-7.292, -9.022, 14.509], [-2.708, -12.63, 14.509], [-3.75, 0.0, 14.509], [-6.667, -3.609, 14.509], [-2.084, -7.217, 14.509], [-5.0, -10.826, 14.509], [-4.375, -5.413, 14.509], [-6.459, -12.63, 12.95], [-1.875, -16.239, 12.95], [-5.834, -7.217, 12.95], [-1.25, -10.826, 12.95], [-4.167, -14.435, 12.95], [-5.209, -1.804, 12.95], [-0.625, -5.413, 12.95], [-3.542, -9.022, 12.95], [-2.917, -3.609, 12.95], [-6.771, -15.337, 11.994], [-7.813, -2.706, 11.994], [-6.146, -9.924, 11.994], [-9.063, -13.532, 11.994], [-2.604, -0.902, 11.994], [-5.521, -4.511, 11.994], [-8.438, -8.12, 11.994], [-3.854, -11.728, 11.994], [-3.229, -6.315, 11.994], [-5.313, -13.532, 10.386], [-6.355, -0.902, 10.386], [-4.688, -8.12, 10.386], [-7.605, -11.728, 10.386], [-3.021, -15.337, 10.386], [-4.063, -2.706, 10.386], [-6.98, -6.315, 10.386], [-2.396, -9.924, 10.386], [-1.771, -4.511, 10.386], [-3.75, 0.0, 9.434], [-6.667, -3.609, 9.434], [-5.0, -10.826, 9.434], [-7.917, -14.435, 9.434], [-1.458, -1.804, 9.434], [-4.375, -5.413, 9.434], [-7.292, -9.022, 9.434], [-2.708, -12.63, 9.434], [-2.084, -7.217, 9.434], [-4.167, -14.435, 7.881], [-5.209, -1.804, 7.881], [-3.542, -9.022, 7.881], [-6.459, -12.63, 7.881], [-1.875, -16.239, 7.881], [-2.917, -3.609, 7.881], [-5.834, -7.217, 7.881], [-1.25, -10.826, 7.881], [-0.625, -5.413, 7.881], [-2.604, -0.902, 7.012], [-5.521, -4.511, 7.012], [-3.854, -11.728, 7.012], [-6.771, -15.337, 7.012], [-7.813, -2.706, 7.012], [-3.229, -6.315, 7.012], [-6.146, -9.924, 7.012], [-9.063, -13.532, 7.012], [-8.438, -8.12, 7.012]]}}], "notes_on_the_results": {"notes": ["in the first cell, the contact's top atoms have rearranged, by up to 0.45 Å over the learned potential's relaxation and DFT's, while the slab's underside was held flat, so the barriers and the step in the vacuum level include any change that this makes in the contact", "in the first cell, the atoms of the sheet's lowest plane differ in height by 1.9 Å, so the barriers are means over unlike places", "in the second cell, the contact's top atoms have rearranged, by up to 0.45 Å over the learned potential's relaxation and DFT's, while the slab's underside was held flat, so the barriers and the step in the vacuum level include any change that this makes in the contact", "in the second cell, the atoms of the sheet's lowest plane differ in height by 1.9 Å, so the barriers are means over unlike places", "a bond in the sheet has changed by over 10%, so the barriers only say where the free sheet's edges would lie"]}, "run_times": ["starting structure from the learned potential PET-MAD, 2 runs (112 to 130 atoms): 105 to 114 s each on 16 vCPUs (AMD EPYC).", "r²SCAN+rVV10 relaxation in our DFT code, 2 runs (112 to 130 atoms): 892 to 1,195 s each on 60 vCPUs (AMD EPYC).", "r²SCAN+rVV10 single point in our DFT code, 2 runs (112 to 130 atoms): 272 to 352 s each on 60 vCPUs (AMD EPYC).", "r²SCAN+rVV10 single points on the whole and its two parts in our DFT code, 2 runs (112 to 130 atoms): 429 s each on 60 vCPUs (AMD EPYC)."]}